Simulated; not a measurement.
{"formula": "K2GeSe2S", "space_group": "C2/m", "property": "effective masses", "method": {"name": "r²SCAN+rVV10 without spin–orbit coupling or phonons, as the bare bands' conductivity masses, averaged over each edge's carriers at 300 K", "program": "The DFT code and BoltzTraP2 26.3.1", "known_error": "In our tests against HSE06 with spin–orbit coupling, r²SCAN's mean masses were 8% off for the electrons of 12 semiconductors and 13% off for the holes of nine, which were mostly too light."}, "notes": ["A carrier's mass is the harmonic mean over directions.", "The distance to the next band is the least at one k-point, among the states within 0.1 eV of the edge.", "Coordinates of k are in the reciprocal axes of the conventional cell.", "The remaining notes are on the crystal's structure and ground state.", "The gap in r²SCAN+rVV10 is typically 20 to 30% too narrow, by our tests."], "caution": "Some of these results are doubtful; see the notes after them.", "structure": {"cell": {"a": 13.55, "b": 6.782, "c": 9.64, "beta": 125.93}, "sites": [["K", "4i", 0.0849, 0, 0.3633], ["K", "4i", 0.3079, 0, 0.1815], ["Ge", "4i", 0.3802, 0, 0.815], ["Se", "4i", 0.1943, 0, 0.7715], ["Se", "4i", 0.3872, 0, 0.5828], ["S", "4g", 0, 0.2514, 0]], "relaxed_in": "r²SCAN+rVV10", "starting_structure": "a calculated one from the Open Quantum Materials Database"}, "values": {"electron_mass_mₑ": 0.99, "electron_masses_by_direction_mₑ": {"along b": 0.72, "at 13° from the normal to the ab plane": 0.87, "at 13° from a": 2.1}, "electron_density_of_states_mass_mₑ": 1.0, "effective_density_of_conduction_states_at_300_K_per_cm3": 2.7e+19, "conduction_bottom_at": "zone-boundary point k = (1, 0, −0.5)", "distance_to_the_next_conduction_band_eV": 0.75, "hole_mass_mₑ": 2.2, "hole_masses_by_direction_mₑ": {"along b": 1.3, "at 9° from the normal to the ab plane": 1.9, "at 9° from a": 19}, "hole_density_of_states_mass_mₑ": 4.6, "effective_density_of_valence_states_at_300_K_per_cm3": 2.5e+20, "valence_top_at": "zone-boundary point k = (1, 0, 0)", "distance_to_the_next_valence_band_eV": 0.01}, "ground_state": {"method": "r²SCAN+rVV10", "program": "dft", "energy_above_hull_meV_per_atom": 1, "magnetic_order": "none"}, "notes_on_the_results": {"notes": ["HSE06 puts the valence top at zone-boundary point k = (0, 0, 0.5), so the holes' masses may differ from these."]}, "run_times": {"this_property": ["r²SCAN+rVV10 single point with band energies, 6 runs (12 atoms, 30 k-points): from 7 s (bands at 68 k-points) to 64 s (bands at 281 k-points) on 16 vCPUs, summing to 2.1 min.", "BoltzTraP2, band interpolation and Boltzmann transport (12 atoms, 6 bands, 624 irreducible k-points): 17 s on 4 vCPUs (AMD EPYC).", "Together these used 36 vCPU-minutes."]}}